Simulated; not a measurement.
{"formula": "NiZr6N4", "space_group": "Cmcm", "property": "plasma frequency and Fermi velocity", "method": {"name": "r²SCAN", "program": "The DFT code and BoltzTraP2 26.3.1", "known_error": "In our tests on 28 metals, its plasma frequencies missed the measured ones by 13% in the median and were mostly too high, most of all in the magnets Fe and FeSn, at 1.7 and 2.6 times the measured."}, "notes": ["BoltzTraP2 interpolated the bands from 2320 irreducible k-points. The sums over the Fermi surface are at 300 K, without spin–orbit coupling. The plasma frequency is Drude's, unscreened. All electrons are taken to have one mean free path λ, which isn't calculated. Correlations that make electrons heavier are left out."], "structure": {"cell": {"a": 3.278, "b": 10.959, "c": 17.076}, "sites": [["Ni", "4c", 0, 0.1577, 0.25], ["Zr", "4a", 0, 0, 0], ["Zr", "4c", 0, 0.8391, 0.25], ["Zr", "8f", 0, 0.2751, 0.0797], ["Zr", "8f", 0, 0.4602, 0.6545], ["N", "8f", 0, 0.0941, 0.6211], ["N", "8f", 0, 0.3634, 0.5397]], "relaxed_in": "r²SCAN", "starting_structure": "a calculated one from the Alexandria database"}, "values": {"plasma_frequency_eV": 3.18, "rms_fermi_velocity_1e5_m_per_s": 3.43, "resistivity_times_mean_free_path_1e-16_ohm_m2": 18.5, "lowest_plasma_frequency_eV": 2.49, "highest_plasma_frequency_eV": 3.69, "resistivity_times_mean_free_path_along_best_axis_1e-16_ohm_m2": 14.1, "resistivity_times_mean_free_path_along_worst_axis_1e-16_ohm_m2": 26.5}, "ground_state": {"method": "r²SCAN", "program": "dft", "energy_above_hull_meV_per_atom": 0, "magnetic_order": "none"}, "notes_on_the_results": {"notes": ["The plasma frequency is 3.69 eV along a, 3.25 along b and 2.49 along c, with a root mean square of 3.18. On their own k-mesh, these sums have 0.46 states per eV and atom at the Fermi level.", "The resistivity times λ is 14.1 × 10⁻¹⁶ Ω m² along a, 18.6 along b and 26.5 along c, with a harmonic mean of 18.5."]}, "run_times": {"this_property": ["r²SCAN single point with band energies, 11 runs (22 atoms, 160 k-points): from 27 s (bands at 72 k-points) to 3.2 min (bands at 773 k-points) on 16 vCPUs, summing to 17 min.", "BoltzTraP2, band interpolation and Boltzmann transport, 5 runs (22 atoms, 12 bands): from 3 s (72 irreducible k-points) to 25 s (2,320 irreducible k-points) on 4 vCPUs (Intel Xeon), summing to 40 s.", "Together these used 4.6 vCPU-hours."]}}